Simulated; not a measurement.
{"formula": "C13H4F5N", "space_group": "P-1", "property": "spin–orbit splittings at the band edges", "method": {"name": "r²SCAN with spin–orbit coupling", "program": "dft", "known_error": "In our tests on 11 semiconductors with no atom heavier than tellurium, r²SCAN's split-off energies were typically 5% under the measured ones (in Carrier and Wei, arXiv:cond-mat/0403409), while its gaps are usually too narrow, and its spin splittings have had only one test against measurement (Sakano et al., arXiv:1205.3005)."}, "notes": ["The bands, and so the gap, were made self-consistent with spin–orbit coupling, with no atom moved.", "The crystal has an inversion, which with time reversal keeps every level twofold, so no band's spins are split."], "caution": "The crystal's structure or ground state is in some doubt; see the notes after the results.", "values": {"r²SCAN_gap_without_the_coupling_eV": 1.94, "r²SCAN_gap_with_the_coupling_eV": 1.94, "valence_top_at": "Γ", "conduction_bottom_at": "Γ", "valence_spin_splitting_meV": 0, "valence_spin_splitting_coefficient_α_eV_Å": 0, "conduction_spin_splitting_meV": 0, "conduction_spin_splitting_coefficient_α_eV_Å": 0}, "structure": {"cell": {"a": 5.864, "b": 8.003, "c": 10.534, "alpha": 81.88, "beta": 78.16, "gamma": 85.31}, "sites": [["C", "2i", 0.0549, 0.3824, 0.2967], ["C", "2i", 0.0756, 0.3046, 0.0804], ["C", "2i", 0.0691, 0.1488, 0.6591], ["C", "2i", 0.0819, 0.228, 0.8672], ["C", "2i", 0.1452, 0.8378, 0.0817], ["C", "2i", 0.1542, 0.9148, 0.2945], ["C", "2i", 0.1498, 0.766, 0.8777], ["C", "2i", 0.1699, 0.3783, 0.1709], ["C", "2i", 0.1655, 0.6885, 0.6611], ["C", "2i", 0.1895, 0.2987, 0.9515], ["C", "2i", 0.1881, 0.2188, 0.7344], ["C", "2i", 0.2586, 0.9096, 0.1666], ["C", "2i", 0.2637, 0.7609, 0.7455], ["H", "2i", 0.2366, 0.9687, 0.361], ["H", "2i", 0.3604, 0.3488, 0.9176], ["H", "2i", 0.3599, 0.2657, 0.6944], ["H", "2i", 0.4269, 0.9629, 0.127], ["N", "2i", 0.2547, 0.835, 0.957], ["F", "2i", 0.1436, 0.4548, 0.3802], ["F", "2i", 0.1675, 0.1357, 0.5333], ["F", "2i", 0.2749, 0.6824, 0.538], ["F", "2i", 0.3748, 0.4506, 0.1314], ["F", "2i", 0.4703, 0.8281, 0.7022]], "relaxed_in": "r²SCAN+rVV10", "starting_structure": "a measured one from the Crystallography Open Database"}, "ground_state": {"method": "r²SCAN+rVV10", "program": "dft", "energy_above_hull_meV_per_atom": 323, "magnetic_order": "none"}, "notes_on_the_results": {"notes": ["Without the coupling, neither edge is a threefold level that lies clear of the other bands, so no split-off energy is given.", "The remaining notes are on the crystal's structure and ground state.", "Its volume ends 7% smaller than in the measured structure from which it began. The calculation leaves out thermal and zero-point expansion.", "In our tests on crystals of molecules, so narrow a gap in r²SCAN+rVV10 was typically 25 to 40% narrower than HSE06's, which may itself be too narrow."]}, "run_times": {"this_property": ["r²SCAN single point, 2 runs (46 atoms): 11 s (24 k-points) and 48 s (84 k-points) on 16 vCPUs (Intel Xeon).", "r²SCAN single point with band energies, 2 runs (46 atoms, 24 k-points): 18 s (bands at 24 k-points) and 30 s (bands at 80 k-points) on 16 vCPUs (Intel Xeon).", "r²SCAN+SOC single point with band energies (46 atoms, 24 k-points, with a search for the band edges over many further k-points): 35 s on 16 vCPUs (Intel Xeon).", "Together these used 38 vCPU-minutes."]}}